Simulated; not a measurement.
{"formula": "Lu2Zr2O7", "space_group": "C2/m", "property": "quasiparticle band gap", "method": {"name": "G₀W₀ from r²SCAN with the DFT code's correction for the incomplete basis and the self-energy's off-diagonal terms, without phonons or spin–orbit coupling, but for the values that name the coupling", "program": "The DFT code, with the basis correction and the off-diagonal terms from", "known_error": "In our tests on 3 compounds of Lu, G₀W₀ from r²SCAN with the basis correction and the self-energy's diagonal alone was 0.5 eV (8%) wider than the one measured band gap, of 5.79 eV. It lay from 0 to 0.12 eV below the 2 measured optical gaps, which excitons can lower, and differed from them by 4% in the median. Spin–orbit coupling was included in 2 of those tests. This record also has the off-diagonal terms, which usually narrow the gaps of Lu's oxides. With them and with spin–orbit coupling, in one compound of Lu, G₀W₀ from r²SCAN was 0.1 eV (1%) wider than the one measured band gap, of 5.79 eV."}, "notes": ["For the gap with spin–orbit coupling, each band edge is moved as the coupling moves it in r²SCAN.", "r²SCAN puts lutetium's filled 4f level too high, so the change that the coupling makes there may be far too large.", "Excitons absorb light below this gap: by some tens of meV in a covalent semiconductor, by up to several tenths of an eV in an oxide, and by 1 to 4 eV where molecular ions or separate groups, such as NO₂⁻ or VO₄³⁻, hold them.", "Coordinates of k are in the reciprocal axes of the conventional cell."], "structure": {"cell": {"a": 6.856, "b": 9.274, "c": 5.538, "beta": 100}, "sites": [["Lu", "4g", 0, 0.3102, 0], ["Zr", "4i", 0.2572, 0, 0.3993], ["O", "2c", 0, 0, 0.5], ["O", "4i", 0.4422, 0, 0.7356], ["O", "8j", 0.2323, 0.1775, 0.1991]], "relaxed_in": "r²SCAN", "starting_structure": "a calculated one from the Alexandria database"}, "values": {"band_gap_eV": 6.37, "gap_type": "indirect", "valence_top_at": "zone-boundary point k = (0, 1, 0.5)", "conduction_bottom_at": "Γ", "least_direct_gap_eV": 6.52, "least_direct_gap_at": "Γ", "numerical_error_eV": 0.26, "quasiparticle_weight_at_valence_top": 0.77, "quasiparticle_weight_at_conduction_bottom": 0.85, "gap_between_the_same_states_in_r²SCAN_eV": 4.64, "gap_between_the_same_states_with_bare_exchange_eV": null, "band_gap_with_spin_orbit_eV": 6.26, "least_direct_gap_with_spin_orbit_eV": 6.4}, "ground_state": {"method": "r²SCAN", "program": "dft", "energy_above_hull_meV_per_atom": 133, "band_gap_eV": 4.64, "magnetic_order": "none"}, "notes_on_the_results": {"notes": ["On 30 k-points, with the screening and the empty bands cut off at 100 eV, G₀W₀'s gap is an unconverged 6.09 eV between the two states that form the edges with the basis correction, but before the bands mix. Extrapolating the mesh, from 16 and 30 points, changes that by 0.00 eV. The DFT code's own correction for the incomplete basis, taken from two further runs on that finer mesh, one without it and one with it and with the program's own choice of bands and screening cutoff, changes it by +0.64 eV. The self-energy's off-diagonal terms, which let the bands mix, are from one more run on that mesh, and change the gap by −0.35 eV. An edge lies between the mesh's points, where the correction is interpolated. The numerical error is about ±0.26 eV, mostly from the basis. The basis's share of that error isn't measured for this crystal, but is taken as 40% of the correction, and at least 0.25 eV. That of the mixing isn't estimated, and is left out.", "An edge lies at a k-point that only the coarser mesh has, so the gap with bare exchange isn't given.", "Where r²SCAN mixes Lu's filled 4f levels into the valence top, the off-diagonal terms can undo part of that and raise the top, though no second code has checked by how much.", "The weights Z, the gaps between the same states and any remark on the bands' order are for the states before they mix.", "The compact f levels of Lu converge very slowly with the basis in GW, so where they form a band edge, the gap rests on the DFT code's correction for that basis, and may be off by a few tenths of an eV. Its accuracy isn't established for Lu, where the error may be larger.", "The quasiparticle equation is linearised, but for the off-diagonal terms' effect, which is the difference between its roots with and without them. The weights Z are from the runs without the basis correction.", "The DFT code gives the quasiparticle levels and their correction for the basis, and our own scripts extrapolate them in k-points and interpolate them onto a denser mesh of k-points.", "The remaining notes are on the crystal's structure and ground state.", "Another structure of this formula, one built by analogy with a form of Gd₂Zr₂O₇, in space group Fd-3m, lies 26 meV per atom below the crystal."]}, "run_times": {"this_property": ["G₀W₀@r²SCAN quasiparticle energies with their ground state (11 atoms, 16 k-points, 452 bands, 100 eV screening cutoff): 74 s on 4 vCPUs (Intel Xeon).", "G₀W₀@r²SCAN quasiparticle energies with their ground state (11 atoms, 30 k-points, 452 bands, 100 eV screening cutoff): 25 s on 16 vCPUs (AMD EPYC).", "r²SCAN single point with band energies (11 atoms, 60 k-points, bands at 14 k-points): 12 s on 4 vCPUs (Intel Xeon Platinum 8488C).", "G₀W₀@r²SCAN quasiparticle energies without the basis correction, with their ground state (11 atoms, 30 k-points, 452 bands, 100 eV screening cutoff): 49 s on 4 vCPUs (Intel Xeon).", "G₀W₀@r²SCAN quasiparticle energies with the basis correction, with their ground state (11 atoms, 30 k-points, 332 bands, 101 eV screening cutoff): 52 s on 4 vCPUs (Intel Xeon).", "G₀W₀@r²SCAN quasiparticle energies with the basis correction and off-diagonal terms, with their ground state (11 atoms, 30 k-points, 332 bands, 101 eV screening cutoff): 1.9 min on 4 vCPUs (Intel Xeon).", "r²SCAN+SOC single point with band energies (11 atoms, 60 k-points, with a search for the band edges over many further k-points): 27 s on 4 vCPUs (AMD EPYC 9R45).", "Together these used 29 vCPU-minutes."]}}